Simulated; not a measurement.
{"fragment": "Ti(HI)(NH)I", "formula": "TiH2NI2", "face": "TiN(100)", "about": "Part of a network of reactions for the thermal atomic layer deposition of TiN on itself. The slab was cut from the crystal at rev-vdW-DF2's lattice (a = 4.230 Å), and is 6.4 Å thick, with its lowest 50% of atoms held and N and Ti outermost. In rev-vdW-DF2 it had the lowest surface energy of 6 endings with the film's own formula, of 6 low-index faces that aren't polar, each in its smallest cell. In rev-vdW-DF2's tests of this slab with Cl, CO and an adatom, a finer k-mesh than the energies' moved an energy of adsorption by up to 0.03 eV (1.4%), a wider cell (where the site was the same) by 0.010 eV (0.5%), and more held layers by 0.12 eV (6.2%), where the percentages are of those energies' mean size. Its low work function can bring the program's warning of density in the vacuum, but 7.5 Å more vacuum moved the energies of NH₃, NH₂ and Br by under 0.001 eV (0.1% of their binding). Vibrations are taken on a rigid slab, so by the reduced mass the stretch of a bond to one of its N, other than H's, can be a quarter or more too low.", "method": "Plane-wave PAW DFT. rev-vdW-DF2 made the structures and vibrations, from starts that learned potentials proposed, and r²SCAN+rVV10, optB88-vdW and RPBE are single points on those structures. optB88-vdW is close kin to rev-vdW-DF2, so their agreement shows little, and RPBE has no dispersion, so it binds large fragments too weakly. A star marks what is adsorbed. Each fragment is alone in its cell on a clean face, where a film that grows is crowded and rough. Energies are electronic, with no zero-point energy unless they say so. The slab is Ti48N48, with its lowest 48 atoms held, in a cell of 1.07 nm² by 25 Å, with a dipole correction. Its k-mesh is 2×2 shifted for structures and 3×3 for energies, which are extrapolated from a Gaussian smearing of 0.2 eV. Each energy had a search for lower electronic states. rev-vdW-DF2's also tested for a magnet, and the other methods have spin only where it found one. Free molecules and solids were relaxed in rev-vdW-DF2 too, in cells and meshes of their own, and each method has one cutoff for them and the slab. Atoms count as bonded within 1.22 times the sum of their covalent radii plus 0.1 Å, and hollows of different stacking aren't told apart. Wavenumbers are with the slab held still, so by the reduced mass the stretch of a bond to one of its atoms is too low, by up to about half where that atom is much the lighter.", "search": "The learned potential PET-MAD relaxed 112 starts, which were made by docking it at random sites. It then tried 64 changes to the lowest. Another learned potential relaxed 144 more starts. DFT relaxed 2 of the proposed structures.", "known_errors": ["Against 9 binding energies of H, O and small molecules on Ru, Rh and Ir, derived from measurements, the mean absolute error was 0.33 eV (29% of the mean size) in rev-vdW-DF2, 0.49 (43%) in r²SCAN+rVV10, 0.33 (29%) in optB88-vdW and 0.29 (25%) in RPBE. In rev-vdW-DF2, all of them were too strong. RPBE's error is mostly that of NH₃ and two alkanes, which it binds too weakly or not at all. In rev-vdW-DF2, 7 differences between them of over 0.2 eV (0.61 on average) were 25% off, and 100% had the right sign. So rev-vdW-DF2 missed our pass mark (0.2 eV and 25%, with differences under 50% off and 85% right in sign). Trends between faces are barely tested. No measured case had a halogen, a precursor or a large ligand, or was on Mo or a compound.", "In all 26 whole reactions that were checked against tabulated enthalpies (of metal halides, carbonyls and RuO₄), all four methods put the way from the gaseous precursor to the film too far uphill, by a mean 1.6 to 1.9 eV a molecule (47% to 57% of the mean size). Their spread doesn't show this error, and how it's shared among the steps is unknown.", "A random 75 early fragments were searched again, about three times as hard and from another seed. In rev-vdW-DF2 that found a state over 0.1 eV lower (3% of a mean formation energy) in 6 of them, by at most 0.8 eV. The larger ones among them had had about 50 to 65 starts on PET-MAD, where later ones have 112."], "first_starts_that_became_something_else_on_PET-MAD": {"Ti(NH)I2* + H*": 78, "TiH(NH)I2*": 3, "Ti(NH2)I2*": 1}, "formation_energy_eV": {"reaction": "Ti(solid) + 2 HI(g) + NH3(g) → Ti(HI)(NH)I* + 1.5 H2(g)", "rev-vdW-DF2": -3.1, "r²SCAN+rVV10": -3.48, "optB88-vdW": -3.42, "RPBE": -1.76, "range": "1.72 eV, 59% of their mean size (0.38 eV without RPBE)", "signs": "agree"}, "in_rev-vdW-DF2": {"bonded": "Ti to 1 N and 4 Ti; I to 1 Ti; N to 1 Ti", "bonds_to_the_slab_Å": {"Ti1–N(s)": [1.99], "Ti1–Ti(s)": [2.81, 3.0, 3.15, 3.28], "I4–Ti(s)": [3.1], "N5–Ti(s)": [2.04]}, "own_bonds_Å": {"Ti1–I2": 2.71, "I2–H3": 1.79, "Ti1–I4": 2.7, "Ti1–N5": 1.8, "N5–H6": 1.02}, "bader_charge_e": -0.35, "bader_charges_e": {"Ti1": 1.51, "I2": -0.19, "H3": -0.15, "I4": -0.6, "N5": -1.28, "H6": 0.37}, "work_function_eV": {"clean": 3.17, "with_it": 3.89}, "d_band_centre_of_the_bonded_atoms_when_clean_eV": 0.79, "largest_move_of_a_slab_atom_Å": 0.21, "wavenumbers_cm-1": "17 30 38 56 70 92 164 189 255 279 301 362 402 431 531 746 1324 3425", "poses_and_their_eV_above_it_on_the_structures_mesh": [["Ti to 1 N and 4 Ti; I to 1 Ti; N to 1 Ti", 0.0], ["Ti to 1 N and 4 Ti; I to 1 Ti (×2); N to 1 Ti", 0.02]], "structure_Å": "Ti1 0.00 0.00 2.06; I2 -1.92 -1.46 3.31; H3 -1.62 -1.75 5.05; I4 2.52 -0.31 2.99; N5 -0.33 1.77 2.07; H6 -0.37 2.53 2.76; Ti(s) -0.28 1.93 0.04; Ti(s) 2.32 0.20 -0.06; Ti(s) -1.99 -0.66 -0.08; Ti(s) 0.58 -2.36 -0.14; N(s) 0.15 -0.21 0.10"}, "run_times": ["a search for a fragment's poses with the learned potential PET-MAD (102 atoms): 582 s on 16 vCPUs (AMD EPYC).", "relaxations with a learned potential, and not DFT (102 atoms): 21 s on one shared H100.", "rev-vdW-DF2 relaxation of a slab, 3 runs (96 to 102 atoms): 72 to 198 s each on 16 vCPUs (AMD EPYC, Intel Xeon).", "rev-vdW-DF2 single point on a slab, with a search for lower electronic states, 4 runs (96 to 102 atoms): 53 to 359 s each on 16 vCPUs (AMD EPYC, Intel Xeon).", "r²SCAN+rVV10 single point on a slab, with a search for lower electronic states, 2 runs (96 to 102 atoms): 141 to 143 s each on 16 vCPUs (AMD EPYC).", "optB88-vdW single point on a slab, with a search for lower electronic states, 2 runs (96 to 102 atoms): 53 to 85 s each on 16 vCPUs (AMD EPYC, Intel Xeon).", "RPBE single point on a slab, with a search for lower electronic states, 2 runs (96 to 102 atoms): 93 to 125 s each on 16 vCPUs (Intel Xeon).", "rev-vdW-DF2 force constants of an adsorbate by finite differences in the DFT code (102 atoms): 944 s on 16 vCPUs (Intel Xeon)."]}